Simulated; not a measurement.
{"formula": "La8Zn2Sn", "space_group": "C2/m", "property": "Bader charges", "method": {"name": "r²SCAN, with Bader's analysis of the density", "program": "our DFT code", "known_error": "In our tests on over 100 crystals, our DFT code's and VASP's mean charges of an element differed by 0.01 e in the median, and by about 0.3 e at most, in perchlorates, where our DFT code's match a calculation with all the electrons."}, "notes": ["Sites are numbered by element in the order of the structure's list, and are given only where an element's atoms differ by 0.05 e or more.", "A Bader charge is not an oxidation state: in a salt it's usually smaller, and in an alloy it also counts how the atoms share the space.", "Our own script averages the atoms' charges, and gives any maximum of the density on a bond between two like atoms of a non-metal or metalloid to those atoms.", "Electrons between the atoms, as in an electride, count as an atom's unless the density has a maximum there.", "The values leave out spin–orbit coupling."], "values": {"mean_charges_e": {"La": 0.62, "Zn": -1.56, "Sn": -1.81}, "charges_of_unlike_sites_e": {"La1": 0.43, "La2": 0.58, "La3": 0.82, "La4": 0.64}, "mean_basin_volumes_Å3": {"La": 30.3, "Zn": 30.7, "Sn": 42.9}}, "structure": {"cell": {"a": 18.453, "b": 5.045, "c": 8.318, "beta": 116.36}, "sites": [["La", "4i", 0.0887, 0, 0.4622], ["La", "4i", 0.1791, 0, 0.9722], ["La", "4i", 0.3197, 0, 0.7178], ["La", "4i", 0.4635, 0, 0.2406], ["Zn", "4i", 0.3154, 0, 0.3372], ["Sn", "2a", 0, 0, 0]], "relaxed_in": "r²SCAN", "starting_structure": "a calculated one from the Alexandria database"}, "ground_state": {"method": "r²SCAN", "program": "our DFT code", "energy_above_hull_meV_per_atom": 36, "magnetic_order": "none"}, "run_times": {"this_property": ["Our DFT code, r²SCAN single point with Bader charges (11 atoms, 240 k-points): 20 s on 16 vCPUs (AMD EPYC)."]}}